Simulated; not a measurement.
{"formula": "HgCdS2", "space_group": "I-42d", "property": "refractive index and optical absorption", "method": {"name": "r²SCAN+rVV10 by independent particles, moved to HSE06's gap, without excitons, local fields, phonons or spin–orbit coupling", "program": "dft", "known_error": "In our tests on 54 crystals with direct gaps over 1.2 eV, it missed the refractive index measured below the gap by 3% on average, while Abbe numbers were about a quarter too high, and absorption near the edge was often only half the measured."}, "notes": ["The onsets share the error of HSE06's gap. In our tests on 150 semiconductors to which it gave 1 to 4 eV, HSE06 missed the measured gap by 0.3 eV on average, and was up to about 1 eV too narrow in ionic ones.", "The remaining notes are on the crystal's structure and ground state.", "Without spin–orbit coupling, a narrow gap in r²SCAN+rVV10 of a compound of Sb, Te, Hg or Tl can be too wide as well as too narrow."], "caution": "Some of these results are doubtful; see the notes after them.", "structure": {"cell": {"a": 5.866, "c": 11.767}, "sites": [["Hg", "4a", 0, 0, 0], ["Cd", "4b", 0, 0, 0.5], ["S", "8d", 0.2535, 0.25, 0.125]], "relaxed_in": "r²SCAN+rVV10", "starting_structure": "a calculated one from the Alexandria database"}, "values": {"refractive_index_at_long_wavelengths": 2.58, "electronic_permittivity": 6.64, "refractive_index_at_589_nm": 2.69, "birefringence_at_long_wavelengths": 0.002, "birefringence_at_589_nm": 0.005, "abbe_number": null, "onset_of_direct_absorption_at_1_per_μm_eV": 1.27, "onset_above_band_gap_eV": 0.02, "onset_of_direct_absorption_at_10_per_μm_eV": 2.49, "direct_absorption_at_589_nm_per_μm": 7.7, "efficiency_of_an_ideal_solar_cell_0.5_μm_thick_by_direct_absorption_percent": 32.1}, "ground_state": {"method": "r²SCAN+rVV10", "program": "dft", "energy_above_hull_meV_per_atom": 26, "magnetic_order": "none"}, "notes_on_the_results": {"notes": ["Every transition is moved up by 0.63 eV, which makes the least direct gap 1.25 eV, as in HSE06. That is also its band gap.", "The transition across r²SCAN+rVV10's least direct gap, at Γ, is allowed: its Kane energy 2|p|²/m is 7.58 eV, as a mean over polarisations. That is summed over the 3 transitions within about 0.03 eV of the lowest.", "The polarisations' onsets lie close together: their spread, from where one reaches 1 per μm to where all do, is 0.01 eV.", "Up to 8 eV, the mean ε₂, smoothed, has peaks of 6.5 at 4.0 eV and 8.8 at 6.8 eV.", "Light of 589 nm lies above the direct gap, so the index there is the real part of a complex one, which we haven't tested and which can change fast with the wavelength. The mean index doesn't rise from 656 nm to 486, where it is 2.70 and 2.67, so it has no Abbe number.", "Sunlight (AM1.5G) offers 37.7 mA/cm² above the band gap of 1.25 eV, of which a film 500 nm thick on a mirror, with no reflection at its front, absorbs 36.7. With only the radiative loss of a perfect absorber with that gap, a film's efficiency would be 32.1%. That is as uncertain as the absorption near the edge.", "The shift exceeds the gap that it corrects, so the strength of the absorption near the edge is uncertain."]}, "run_times": {"this_property": ["HSE06 single point (8 atoms, 75 k-points): 12 s on 16 vCPUs (AMD EPYC).", "r²SCAN+rVV10 single point with independent-particle optics, 2 runs (8 atoms, 144 k-points): 26 s (1 k-point for the optics, 13 empty bands) and 3.5 min (38 empty bands) on 4 vCPUs (AMD EPYC).", "Together these used 19 vCPU-minutes."]}}